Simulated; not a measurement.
{"step": "Mo(NH)Br4* → Mo(NH)Br3* + Br*", "face": "β-Mo₂N(001)", "about": "Part of a network of reactions for the thermal atomic layer deposition of Mo2N on itself. In rev-vdW-DF2 it had the lowest surface energy of 12 endings with the film's own formula, of 8 low-index faces that aren't polar, each in its smallest cell. In rev-vdW-DF2's tests of this slab with Cl, CO and an adatom, a finer k-mesh than the energies' moved an energy of adsorption by up to 0.03 eV (1.3%), a wider cell (where the site was the same) by 0.01 eV (0.4%), and more held layers by 0.01 eV (0.6%), where the percentages are of those energies' mean size. In rev-vdW-DF2 3.5% of the bulk crystal's phonon modes are imaginary, down to 125i cm⁻¹, so it may distort, though this slab didn't. By that functional's static energies this ending would take up more N wherever the film is stable, so a lone fragment here binds to a face that would probably be partly covered. Vibrations are taken on a rigid slab, so by the reduced mass the stretch of a bond to one of its N, other than H's, can be a quarter or more too low. The film is taken to be this form of the crystal, though it may grow in another, or be amorphous.", "method": "Plane-wave PAW DFT in our DFT code. rev-vdW-DF2 made the structures and vibrations, from starts that learned potentials proposed, and r²SCAN+rVV10, optB88-vdW and RPBE are single points on those structures. optB88-vdW is close kin to rev-vdW-DF2, so their agreement shows little, and RPBE has no dispersion, so it binds large fragments too weakly. A star marks what is adsorbed. Each fragment is alone in its cell on a clean face, where a film that grows is crowded and rough. Energies are electronic, with no zero-point energy unless they say so. The slab is Mo72N36, with its lowest 72 atoms held, in a cell of 1.08 nm² by 27.5 Å, with a dipole correction. Its k-mesh is 2×2 shifted for structures and 3×3 shifted for energies, which are extrapolated from a Gaussian smearing of 0.2 eV. Each energy had a search for lower electronic states. rev-vdW-DF2's also tested for a magnet, and the other methods have spin only where it found one. Wavenumbers are with the slab held still, so by the reduced mass the stretch of a bond to one of its atoms is too low, by up to about half where that atom is much the lighter. Reactants and products are each at their lowest found, and apart, from runs that aren't among those timed here. Atoms count as bonded within 1.22 times the sum of their covalent radii plus 0.1 Å, and hollows of different stacking aren't told apart.", "search": "The learned potential PET-MAD began 18 scans and 40 guesses with the bonds half made, and refined the lowest, which it also tried at 24 other places. Another learned potential climbed from 32 copies of the lowest tops. DFT tried 4 of the lowest paths, and a lower one may exist. Moves between sites and conformers are taken to be faster than the step. One calculator jumped between all these structures, which is the likely cause of any warning on its trajectory's energy.", "known_errors": ["Against 15 barriers of small molecules on Ru, Rh, Ir and NiAl, derived from measurements (three are those of functionals that match molecular beams, one of them RPBE), the mean absolute error was 0.41 eV (46% of the mean size) in rev-vdW-DF2, 0.50 (55%) in r²SCAN+rVV10, 0.35 (39%) in optB88-vdW and 0.16 (18%) in RPBE. On average rev-vdW-DF2 put the 7 from the gas 0.56 eV (77%) too low, the 5 splittings on the surface 0.29 eV (31%) too low and the 3 recombinations 0.28 eV (22%) too high. In rev-vdW-DF2, 29 differences between them of over 0.2 eV (0.87 on average) were 58% off, and 86% had the right sign. So rev-vdW-DF2 missed our pass mark (0.2 eV and 25%, with differences under 50% off and 85% right in sign). RPBE met it. Trends between faces are barely tested. No measured case had a halogen, a precursor or a large ligand, or was on Mo or a silicide.", "In all 26 whole reactions that were checked against tabulated enthalpies (of metal halides, carbonyls and RuO₄), all four methods put the way from the gaseous precursor to the film too far uphill, by a mean 1.6 to 1.9 eV a molecule (47% to 57% of the mean size). Their spread doesn't show this error, and how it's shared among the steps is unknown.", "A random 162 steps were searched again on PET-MAD alone, about three times as hard and from another seed. In rev-vdW-DF2 its top was over 0.1 eV lower (about 14% of a typical barrier) in 24, and that much higher in 11. Only 10 of the lower ones were converged saddles that lead to the products, and those were at most 0.5 eV lower.", "As a test of the program alone, VASP made r²SCAN+rVV10 single points on the same structures for 1099 steps of smaller fragments without spin. Its barriers differed from our DFT code's by a mean 0.004 eV (0.6% of their mean size), and by at most 0.03."], "outcome": "The top is a saddle that was converged on DFT's forces, with a negative curvature along its mode. DFT relaxations from its two sides gave the structures before and after it. Those could stop at 0.05 eV/Å, so either may be a shelf and no true minimum.", "reaction_energy_eV": {"rev-vdW-DF2": -0.9, "r²SCAN+rVV10": -0.94, "optB88-vdW": -0.89, "RPBE": -0.65, "range": "0.29 eV, 34% of their mean size (0.05 eV without RPBE)", "signs": "agree"}, "in_rev-vdW-DF2": {"apart": {"Mo(NH)Br4*": "Mo to 4 Mo; Br to 1 Mo (×3); N to 1 Mo", "Mo(NH)Br3*": "Mo to 4 Mo; Br to 1 Mo (×3); N to 1 Mo", "Br*": "Br to 4 Mo"}, "along_the_path": {"before": {"eV_against_the_top_on_the_structures_mesh": -0.1, "parting_Mo1–Br4_Å": 2.74, "bonded": "Mo to 4 Mo; Br to 1 Mo (×3); N to 1 Mo"}, "top": {"eV_against_the_top_on_the_structures_mesh": 0.0, "parting_Mo1–Br4_Å": 3.29, "bonded": "Mo to 4 Mo; Br to 1 Mo (×2); Br to 2 Mo; N to 1 Mo"}, "after": {"eV_against_the_top_on_the_structures_mesh": -0.32, "parting_Mo1–Br4_Å": 4.83, "bonded": "Mo to 4 Mo; Br to 1 Mo (×2); Br to 2 Mo; N to 1 Mo"}}, "at_the_top": {"bonds_to_the_slab_Å": {"Mo1–Mo(s)": [2.89, 3.0, 3.01, 3.07], "Br3–Mo(s)": [2.58], "Br4–Mo(s)": [2.6, 3.1], "Br5–Mo(s)": [2.59], "N6–Mo(s)": [2.02]}, "own_bonds_Å": {"Mo1–Br2": 2.54, "Mo1–Br3": 2.59, "Mo1–Br5": 2.58, "Mo1–N6": 1.85, "N6–H7": 1.03}, "bader_charge_e": -1.37, "bader_charges_e": {"Mo1": 1.2, "Br2": -0.49, "Br3": -0.45, "Br4": -0.51, "Br5": -0.44, "N6": -1.08, "H7": 0.4}, "work_function_eV": {"clean": 4.15, "with_it": 5.12}, "largest_move_of_a_slab_atom_Å": 0.19, "wavenumbers_cm-1": "38i 38 39 53 69 72 95 109 123 143 157 160 171 216 235 246 512 519 710 843 3342", "structure_Å": "Mo1 0.00 0.00 1.94; Br2 -0.07 0.12 4.47; Br3 1.70 1.93 2.23; Br4 -2.16 2.48 2.05; Br5 -1.96 -1.64 2.31; N6 1.28 -1.34 1.88; H7 1.70 -1.78 2.70; Mo(s) 1.42 1.43 -0.29; Mo(s) -1.55 -1.50 -0.24; Mo(s) 1.37 -1.48 -0.13; Mo(s) -1.52 1.41 -0.23; Mo(s) -1.60 4.39 -0.33"}}, "doubts": ["Some of these results are doubtful; see the notes after them."], "notes_on_the_results": {"doubts": ["Mo(NH)Br3* had the program's warning on its electronic state: density in vacuum."]}, "run_times": ["a search for a fragment's poses with the learned potential PET-MAD (115 atoms): 843 s on 16 vCPUs (AMD EPYC).", "a search for a step's saddles with the learned potential PET-MAD (115 atoms): 1,504 s on 16 vCPUs (Intel Xeon).", "rev-vdW-DF2 search for a saddle and its ends in our DFT code, with the learned potential PET-MAD choosing the steps, 2 runs (115 atoms): 1,489 to 1,947 s each on 16 vCPUs (Intel Xeon).", "rev-vdW-DF2 relaxation of a slab in our DFT code (108 atoms): 56 s on 16 vCPUs (AMD EPYC).", "rev-vdW-DF2 single point on a slab in our DFT code, with a search for lower electronic states, 3 runs (108 to 115 atoms): 31 to 1,487 s each on 16 vCPUs (AMD EPYC, Intel Xeon).", "r²SCAN+rVV10 single point on a slab in our DFT code, with a search for lower electronic states, 2 runs (108 to 115 atoms): 227 to 680 s each on 16 vCPUs (AMD EPYC, Intel Xeon).", "optB88-vdW single point on a slab in our DFT code, with a search for lower electronic states, 2 runs (108 to 115 atoms): 95 to 296 s each on 16 vCPUs (Intel Xeon).", "RPBE single point on a slab in our DFT code, with a search for lower electronic states, 2 runs (108 to 115 atoms): 109 to 122 s each on 16 vCPUs (AMD EPYC, Intel Xeon).", "searches for saddles and their ends with a learned potential, and not DFT (115 atoms): 33 s on one shared H100.", "rev-vdW-DF2 force constants of an adsorbate by finite differences in our DFT code, 2 runs (115 atoms): 338 to 736 s each on 16 vCPUs (AMD EPYC)."]}